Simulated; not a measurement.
{"formula": "CoCl2", "space_group": "P2_1/m", "property": "relaxed structure and ground state", "method": {"name": "PBEsol", "program": "VASP 6.6.1", "in_general": "The crystal is relaxed with density functional theory in VASP, a plane-wave PAW code, using PBEsol, a GGA functional, with spin. DFT starts from a learned potential's guess (PET-MAD or PET-OMat) where that lies near the starting structure, and from the starting structure too where the guess goes far. A few collinear magnetic orders are tried wherever a moment survives, and the relaxation keeps the starting symmetry unless such an order lowers it. All this is at 0 K, for perfectly ordered crystals, without zero-point energy, spin–orbit coupling, a Hubbard U or long-range dispersion forces. VASP gives the energies, forces and stresses, and our own optimiser moves the atoms and the cell, with the stress corrected for the finite cutoff."}, "caution": "Some of these results are doubtful; see the notes after them.", "structure": {"cell": {"a": 5.701, "b": 3.447, "c": 6.509, "beta": 106.79}, "sites": [["Co", "2e", 0.2172, 0.25, 0], ["Cl", "2e", 0.5247, 0.25, 0.8001], ["Cl", "2e", 0.9867, 0.25, 0.2344]], "relaxed_in": "PBEsol", "starting_structure": "a measured one from the Crystallography Open Database", "before_relaxation": {"space_group": "R-3m", "cell": {"a": 3.543, "c": 17.431}, "sites": [["Co", "3a", 0, 0, 0], ["Cl", "6c", 0, 0, 0.25]]}}, "values": {"volume_Å3_per_atom": 20.41, "density_g_per_cm3": 3.52, "formation_energy_eV_per_atom": -0.598, "band_gap_eV": 0.36, "least_direct_gap_eV": 0.43, "magnetic_order": "antiferromagnetic", "net_spin_moment_μB_per_formula_unit": 0.0, "largest_atomic_spin_moment_μB": 2.38}, "measured": ["The calculation began from the structure of COD 1011293 (Zeitschrift für Kristallographie 88, 136, 1934)."], "notes_on_the_results": {"notes": ["Relaxed CoCl₂: space group P2_1/m, 6 atoms in the primitive cell, 20.41 Å³ per atom, 3.52 g/cm³", "The crystal began in space group R-3m with 3 atoms in the primitive cell, and lost some of that symmetry.", "Neighbours: Co has 6 Cl at 2.28 to 2.47 Å [CoCl₆ octahedron, angles 82 to 99°]. Cl1 has 3 Co (2 at 2.39 and 1 at 2.47 Å). Cl2 has 3 Co (1 at 2.28 and 2 at 2.37 Å). The shortest Co–Co distance is 3.02 Å.", "The strongest bonds, judged by their lengths, form layers, and the shortest contact between those is Cl–Cl at 3.83 Å.", "DFT ends in this structure both from the starting structure and from a learned potential's guess.", "Formation energy: −0.598 eV per atom, from ferromagnetic hcp Co (space group P6_3/mmc) and Cl₂ molecules.", "Magnetism: antiferromagnetic, with no net moment. Spins are parallel out to 3.45 Å, and opposed in all of the Co–Co pairs at 3.66 Å. The spins form (1 0 −1) layers 2.1 to 2.7 Å apart, two up and two down. The moments within atomic spheres, whose radii are about 0.4 of each atom's shortest bond and so grow with it, are Co ±2.38, Cl1 ±0.07, Cl2 ±0.20 μB.", "This is the lowest state found from 14 collinear starts. On the structure to which parallel spins first relaxed, rougher runs with fewer k-points give the states these energies in meV per Co, by the share of Co–Co pairs that are opposed: none at 3.43 Å and all at 6.49 Å, −2.5; none at 3.43 Å and half at 6.49 Å, −1.3; parallel, 0; this order (1/3 at 3.43 Å and 2/3 at 6.49 Å), +11.8. With each relaxed and with the full k-points, this state lies 17.4 meV per Co below parallel spins. The order that is lowest in the list ends 57 meV per Co above this one. It seems to lack the change of structure that this one has. So that difference may be no coupling of the spins, and the pattern of the opposed spins is in doubt. The list leaves out further states, from +12.4 up. In the list, the states at −2.5, −1.3 and 0 are metals.", "This order ends lower than in the list, after a relaxation that strains the crystal by up to 4.2% and shifts atoms by up to 0.19 Å.", "The starting symmetry leaves electrons in a partly filled degenerate level, which this order's lower symmetry splits. Parallel spins weren't found with the same distortion, so the small difference between the two may hold more than a coupling of the spins, and isn't counted as one.", "Band gap (PBEsol): 0.36 eV, indirect. The least direct gap is 0.43 eV. That is in the zone of the magnetic cell, which is twice as large as the crystal's primitive cell and folds its bands."], "on_the_method": {"caveats": ["The order that is lowest in the list ends 57 meV per Co above this one. It seems to lack the change of structure that this one has. So that difference may be no coupling of the spins, and the pattern of the opposed spins is in doubt."]}}, "run_times": {"this_calculation": ["VASP, PBEsol single point, 19 runs (light settings): from 10 s (3 atoms, 256 k-points) to 2.5 min (12 atoms, 64 k-points, spin-polarised) on 16 vCPUs, summing to 16 min.", "The learned potential PET-OMat, finite-difference Hessian to precondition DFT's relaxation, 12 runs: from 6 s (3 atoms) to 10 s (12 atoms) on 4 vCPUs (AMD EPYC), summing to 91 s.", "VASP, PBEsol relaxation, 12 runs: from 27 s (3 atoms, 392 k-points, 3 steps) to 31 min (12 atoms, 512 k-points, spin-polarised, 3 steps) on 16 vCPUs, summing to 2.2 h.", "VASP, PBEsol single point with band energies (12 atoms, 512 k-points, bands at 211 k-points, spin-polarised): 18 min on 16 vCPUs (AMD EPYC).", "Together these used 44 vCPU-hours."]}}